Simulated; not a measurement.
{"formula": "C28H22Cl4N2Pt", "space_group": "P-1", "property": "effective masses", "method": {"name": "r²SCAN+rVV10 without spin–orbit coupling or phonons, as the bare bands' conductivity masses, averaged over each edge's carriers at 300 K", "program": "The DFT code and BoltzTraP2 26.3.1"}, "notes": ["A carrier's mass is the harmonic mean over directions.", "The distance to the next band is the least at one k-point, among the states within 0.1 eV of the edge.", "A density-of-states mass gives the effective density of states at 300 K, and can lie under the conductivity mass where a band isn't parabolic.", "Spin–orbit coupling on its heavy atoms can change the masses markedly.", "Values are capped at 50 mₑ. A heavier mass is only rough, and the interpolation's noise can make it far too light."], "caution": "The crystal's structure or ground state is in some doubt; see the notes after the results.", "values": {"electron_mass_mₑ": 38, "electron_masses_by_direction_mₑ": {"along [10−1]": 14, "at 31° from the normal to the bc plane": "over 50", "at 5° from the normal to the ac plane": "over 50"}, "electron_density_of_states_mass_mₑ": 12, "effective_density_of_conduction_states_at_300_K_per_cm3": 1.1e+21, "conduction_bottom_at": "Γ", "distance_to_the_next_conduction_band_eV": 0.53, "hole_mass_mₑ": 4.9, "hole_masses_by_direction_mₑ": {"at 15° from c": 2.8, "at 15° from b": 4.3, "at 2° from the normal to the bc plane": 47}, "hole_density_of_states_mass_mₑ": 5.2, "effective_density_of_valence_states_at_300_K_per_cm3": 3e+20, "valence_top_at": "Γ", "distance_to_the_next_valence_band_eV": 0.03}, "structure": {"cell": {"a": 5.779, "b": 10.859, "c": 10.995, "alpha": 90.12, "beta": 99.06, "gamma": 99.72}, "sites": [["N", "2i", 0.2791, 0.0958, 0.1012], ["H", "2i", 0.0255, 0.5601, 0.7212], ["H", "2i", 0.0377, 0.3382, 0.767], ["H", "2i", 0.0851, 0.8768, 0.606], ["H", "2i", 0.099, 0.9237, 0.3867], ["H", "2i", 0.2121, 0.7785, 0.7835], ["H", "2i", 0.2202, 0.5664, 0.0861], ["H", "2i", 0.2321, 0.3454, 0.1278], ["H", "2i", 0.2817, 0.2477, 0.5981], ["H", "2i", 0.2983, 0.2972, 0.3801], ["H", "2i", 0.4136, 0.2745, 0.8633], ["H", "2i", 0.4141, 0.8615, 0.2843], ["Pt", "1a", 0, 0, 0], ["C", "2i", 0.1909, 0.5323, 0.7634], ["C", "2i", 0.1979, 0.4076, 0.7886], ["C", "2i", 0.2234, 0.8494, 0.561], ["C", "2i", 0.232, 0.8763, 0.4381], ["C", "2i", 0.3794, 0.7569, 0.7613], ["C", "2i", 0.396, 0.6218, 0.7926], ["C", "2i", 0.3926, 0.7871, 0.6266], ["C", "2i", 0.4099, 0.3717, 0.8426], ["C", "2i", 0.3854, 0.5394, 0.1293], ["C", "2i", 0.4098, 0.8416, 0.3806], ["C", "2i", 0.392, 0.4143, 0.1538], ["C", "2i", 0.4198, 0.2198, 0.5535], ["C", "2i", 0.4354, 0.1588, 0.1604], ["C", "2i", 0.4283, 0.2471, 0.4307], ["Cl", "2i", 0.1778, 0.035, 0.8241], ["Cl", "2i", 0.156, 0.8155, 0.0308]], "relaxed_in": "r²SCAN+rVV10", "starting_structure": "a measured one from the Crystallography Open Database"}, "ground_state": {"method": "r²SCAN+rVV10", "program": "dft", "energy_above_hull_meV_per_atom": 234, "magnetic_order": "none"}, "notes_on_the_results": {"notes": ["Electrons, whose edge lies at Γ: 14.4 mₑ along [10−1], 120 at 31° from the normal to the bc plane and 580 at 5° from the normal to the ac plane, with a harmonic mean of 37.6. Their density-of-states mass, with all bands and valleys, is 12.4 mₑ. At the edge's own wavevector, the next band lies 0.59 eV higher. Among the states within 0.1 eV of the edge, that vertical distance falls to about 0.53 eV.", "The remaining notes are on the crystal's structure and ground state.", "In our tests on crystals of molecules, so narrow a gap in r²SCAN+rVV10 was typically 25 to 40% narrower than HSE06's."], "on_the_method": {"known_error": "We have no test on crystals of molecules or on bands as narrow as its electrons' and holes', whose masses depend strongly on the functional, and whose real carriers often hop as small polarons."}}, "run_times": {"this_property": ["r²SCAN+rVV10 single point with band energies, 5 runs (57 atoms, 16 k-points): from 11 s (bands at 43 k-points) to 99 s (bands at 294 k-points) on 16 vCPUs, summing to 4.7 min.", "BoltzTraP2, band interpolation and Boltzmann transport (57 atoms, 6 bands, 482 irreducible k-points): 3 s on 4 vCPUs (Intel Xeon).", "Together these used 75 vCPU-minutes."]}}